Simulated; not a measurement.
{"formula": "BiRu2O7", "space_group": "I2_12_12_1", "property": "Mössbauer parameters", "of": {"nucleus": "99Ru"}, "method": {"name": "r²SCAN", "program": "dft", "known_error": "In our tests its isomer shifts missed 11 measured ones by 0.06 mm/s on average, of a range of 1.9."}, "notes": ["The parameters are for atoms at rest. Velocities are for the γ ray of 89.4 keV. The coupling is eQVzz, for the excited level's tabulated quadrupole moment Q of +231 mb (Stone, IAEA, INDC(NDS)-0833, 2021). A site's number counts its element's sites in the structure's order.", "The hyperfine field rests on the calculated magnetic order, leaves out its orbital and dipolar parts, which can be as large, and isn't given as a value. In our tests on two oxides, with parallel spins, it was 0.9 and 2.9 times the measured one.", "The isomer shift is against Ru metal, from the density at the nucleus by a straight line that is fitted to the measured shifts of 11 sites. Four of those are complex ions, which we calculated in salts of our own choice. We haven't compared this nucleus's calculated couplings with measured ones.", "Spin–orbit coupling is left out, which can move the gradients at and beside Bi. In our tests it moved some heavy elements' by next to nothing, and Bi's in Bi₂Se₃ by over half.", "The gradients are those of the magnetic state, whose order, uneven filling of the orbitals or slight distortion can give a site a gradient or an asymmetry that the structure's symmetry forbids.", "The gradient at Ru depends on how its open d shell is filled, which spin–orbit coupling, left out here, can change. In our tests on four salts of Fe with nearly degenerate d orbitals, the splittings were mostly 1.6 to 3 times too large.", "The remaining notes are on the crystal's structure and ground state.", "Without a U, r²SCAN can turn an insulating oxide or halide with moments into a metal.", "The magnetic orders were compared without spin–orbit coupling, which is strong on Ru, and can change which is lowest.", "r²SCAN can give a metal moments that are too large, or that the real one lacks, and can choose the wrong order."], "structure": {"cell": {"a": 7.161, "b": 7.246, "c": 10.181}, "sites": [["Bi", "4b", 0.25, 0.199, 0], ["Ru", "4a", 0.9912, 0, 0.25], ["Ru", "4b", 0.25, 0.7401, 0], ["O", "4c", 0, 0.25, 0.1755], ["O", "4c", 0, 0.25, 0.5532], ["O", "4c", 0, 0.25, 0.8996], ["O", "8d", 0.1907, 0.4376, 0.3728], ["O", "8d", 0.1929, 0.0477, 0.3785]], "relaxed_in": "r²SCAN", "starting_structure": "a calculated one from the Materials Project"}, "values": {"sites": {"Ru1": {"isomer_shift_mm_per_s": 0.0, "quadrupole_coupling_mm_per_s": 0.38, "Vzz_1e21_V_per_m2": 4.9, "asymmetry": 0.07, "Vzz_axis": "towards a neighbouring O", "contact_hyperfine_field_T": null}, "Ru2": {"isomer_shift_mm_per_s": 0.06, "quadrupole_coupling_mm_per_s": -0.72, "Vzz_1e21_V_per_m2": -9.25, "asymmetry": 0.14, "Vzz_axis": "towards a neighbouring O", "contact_hyperfine_field_T": null}}, "mean_isomer_shift_mm_per_s": 0.03}, "ground_state": {"method": "r²SCAN", "program": "dft", "energy_above_hull_meV_per_atom": 94, "magnetic_order": "antiferromagnetic"}, "notes_on_the_results": {"notes": ["At Ru1 the calculation gives a contact hyperfine field of size 36.3 T.", "At Ru2 the calculation gives a contact hyperfine field of size 28.7 T.", "By Löwdin's projections, Ru1's d orbitals hold 6.01 electrons, and dxy + dx²−y² − (dxz + dyz)/2 − dz² is −0.02, with z along the axis of Vzz; Ru2's d orbitals hold 6.00 electrons, and dxy + dx²−y² − (dxz + dyz)/2 − dz² is −0.02, with z along the axis of Vzz. These counts move charge from anions to cations, so they compare only between sites with like neighbours, and to about 0.03 electron. A positive imbalance makes Vzz more positive, but uneven p orbitals, which aren't counted, often outweigh it."]}, "run_times": {"this_property": ["r²SCAN single point with electric field gradients, 2 runs (40 atoms, spin-polarised): 2.0 min (96 k-points) and 4.6 min (200 k-points) on 16 vCPUs (AMD EPYC).", "r²SCAN single point (40 atoms, 200 k-points, spin-polarised): 5.2 min on 16 vCPUs (AMD EPYC).", "Together these used 3.1 vCPU-hours."]}}